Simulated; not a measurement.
{"formula": "Ba2Nb6O15(TeO3)2", "space_group": "C2/m", "property": "surface energy and band edges", "of": {"face": "(2 0 -1)", "termination": "half a plane of O, with 3 O at 0.73 Å beneath it as cut"}, "method": {"name": "r²SCAN on a slab, with HSE06 for the band edges that are marked so", "program": "dft", "known_error": "In our tests on ten faces, ionisation energies were on average 0.4 eV off in HSE06 and 0.8 in r²SCAN, and up to 1.1 and 1.7 too low (MgO), and seven faces' affinities 0.3 and 0.4 eV off on average, and up to 0.9 and 1.2; the surface energy is untested."}, "notes": ["The band edges are the crystal's own, and leave out the face's states in the gap.", "The cut leaves half of one plane on each side, and a face that ends in a whole plane can have very different values.", "The slab is bare and stoichiometric. A learned potential (PET-OMat) chose its cut and starting positions, from which r²SCAN relaxed it, with its middle held. A reconstruction may have been missed.", "The values leave out spin–orbit coupling.", "The remaining notes are on the crystal's structure and ground state.", "The gap in r²SCAN is typically 20 to 30% too narrow, by our tests."], "values": {"surface_energy_J_per_m2": 0.68, "ionisation_energy_eV": 7.24, "electron_affinity_eV": 4.5, "ionisation_energy_hse06_eV": 7.98, "electron_affinity_hse06_eV": 4.29, "gap_at_face_eV": 2.63, "filled_surface_states_above_valence_top_eV": 0.12, "tensile_surface_stress_averaged_over_directions_N_per_m": 1.7, "outer_atoms_move_out_from_slab_middle_A": {"O": -0.1}}, "structure": {"cell": {"a": 16.757, "b": 5.705, "c": 9.645, "beta": 96.78}, "sites": [["Ba", "4i", 0.1393, 0, 0.5285], ["Nb", "4i", 0.0982, 0, 0.9155], ["Nb", "4i", 0.3234, 0, 0.8308], ["Nb", "4i", 0.4808, 0, 0.3369], ["Te", "4i", 0.2746, 0, 0.2493], ["O", "2a", 0, 0, 0], ["O", "4h", 0, 0.2788, 0.5], ["O", "4i", 0.2095, 0, 0.8496], ["O", "4i", 0.358, 0, 0.3975], ["O", "4i", 0.4183, 0, 0.7209], ["O", "8j", 0.0659, 0.2408, 0.7788], ["O", "8j", 0.145, 0.2489, 0.0535], ["O", "8j", 0.2183, 0.2407, 0.331]], "relaxed_in": "r²SCAN", "starting_structure": "a measured one from the Crystallography Open Database", "slab": {"atoms": 186, "thickness_A": 20.1, "surface_cell": {"a": 11.41, "b": 12.34, "gamma": 76.6}}}, "ground_state": {"method": "r²SCAN", "program": "dft", "energy_above_hull_meV_per_atom": 0, "magnetic_order": "none"}, "notes_on_the_results": {"notes": ["The cut breaks 5.8 Ba–O (2.80 Å) and 4.4 Nb–O (1.92 to 2.01 Å) bonds per nm², for the two new faces together.", "Another cut of this face gives 0.73 J/m²."]}, "run_times": {"this_property": ["The learned potential PET-OMat, first guess at the structure, which DFT may not use (31 atoms): 11 s on 4 vCPUs (AMD EPYC).", "The learned potential PET-OMat, screening and relaxations of candidate slabs, 4 runs: from 7.0 min (at most 200 atoms, 1 face) to 26 min (at most 128 atoms, 15 faces) on 16 vCPUs (AMD EPYC), summing to 51 min.", "r²SCAN relaxation in a fixed cell, 8 runs (cell with vacuum): from 44 s (62 atoms, 6 k-points, 9 steps) to 4.2 min (186 atoms, 4 k-points, 9 steps) on 16 vCPUs, summing to 16 min.", "r²SCAN single point, 13 runs: from 12 s (62 atoms, 3 k-points, cell with vacuum) to 96 s (186 atoms, 4 k-points, cell with vacuum) on 16 vCPUs (AMD EPYC), summing to 9.3 min.", "r²SCAN single point, 3 runs (31 atoms): from 30 s (32 k-points) to 35 s (36 k-points) on 4 vCPUs (AMD EPYC), summing to 98 s.", "r²SCAN single point with band energies, 4 runs (cell with vacuum): from 1.8 min (93 atoms, 8 k-points, bands at 22 k-points) to 4.1 min (155 atoms, 6 k-points, bands at 17 k-points) on 16 vCPUs (AMD EPYC), summing to 12 min.", "r²SCAN single point with band energies, 2 runs (31 atoms, bands at 1 k-point): 17 s (16 k-points) and 26 s (30 k-points) on 4 vCPUs (AMD EPYC).", "HSE06 single point with band energies (31 atoms, 30 k-points, bands at 5 k-points): 46 s on 32 vCPUs (AMD EPYC).", "HSE06 single point, 4 runs (cell with vacuum): from 73 s (62 atoms, 3 k-points) to 3.8 min (124 atoms, 2 k-points) on 16 vCPUs (AMD EPYC), summing to 10 min.", "Together these used 27 vCPU-hours.", "These runs were for 4 cuts of its faces together."]}}